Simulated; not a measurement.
{"series": "Guests making the same hops into vacancies of amorphous Ti₄₇N₃₃O₂₀, in which only the guest changes", "guest": "Pd", "host": "amorphous Ti₄₇N₃₃O₂₀", "what": "One Pd atom on a site of Ti, hopping into a vacancy of that site's element beside it. A real glass needn't diffuse by vacancies, which can close up, above all when it's warm.", "method": "Plane-wave PAW DFT in our DFT code, in neutral cells at the host's own lattice, with a Gaussian smearing of 0.1 eV and no vibrational terms. r²SCAN relaxed the atoms to about 0.025 eV/Å, and ran climbing-image elastic bands to 0.06, at the one k-point (¼, ¼, ¼) and without the program's default test that a top has only one unstable direction. Its energies are single points with a search for lower electronic states, on a shifted 2×2×2 mesh, with a smooth cutoff centred on 540 eV, and are extrapolated to no smearing. PBEsol and RPBE have the same structures, scaled to the host's volume in that functional, with no relaxation or search of their own, so a very low barrier can come out negative. They start from r²SCAN's state, or for a foreign guest from V to Ni afresh, with a moment on it.", "search": "The learned potential PET-MAD-S 1.6 tried 24 random vacancies, each with up to three of its nearest like atoms. 20 stayed open at both ends of a hop with a barrier, and each took its easiest such hop. r²SCAN ran 12 of them for the host's own atom, and these are among those that it confirmed. So they aren't a fair sample of all its sites, and probably favour that atom over a guest. A guest starts from that atom's band. The potential also relaxed three bowed paths for it, and r²SCAN ran the lowest that went another way, if that was about as low. Other neighbours' hops, and the vacancy's way back round the guest, weren't tried.", "definitions": "The substitution energy is that of exchanging a host atom for the guest, with both elements as reservoirs. It and the binding count from any lower state to which the host relaxed once its atom was put back (host_settled_by_eV). A vacancy's formation energy is against its own element too. The binding is positive where the guest makes the vacancy cheaper to form. The barrier is the path's top over its start. The activation over the host's own atom is the guest's barrier, less that atom's on the same hop and less the binding. An element's reference is its crystal, relaxed in each functional: face-centred cubic Pd (μB an atom: 0.4 in r²SCAN, 0.2 in PBEsol, 0.4 in RPBE, though the real metal is no magnet); hexagonal close-packed Ti. A rate is (kT/h) exp(−barrier/kT), with that prefactor assumed, for a guest that is already at the start. It ignores the hop back, and so is no rate of diffusion. Neighbours lie within 0.45 Å of the sum of the two covalent radii. Charges and volumes are Bader's, and are null where the program warned of unstable basins at or beside the guest, and for Be, whose charges proved erratic. Moments are Hirshfeld's, and in a host that is otherwise no magnet a small one on the cell alone may be an artefact. atoms_near lists those within 3.6 Å of the guest, by their x, y and z from it in Å. band is at the one k-point, and gives each image's distance of the guest from its start in Å, and its energy in eV. Of the other bands, an unfinished one was usually stopped as too high, so its top is no saddle, and one to no well ends under 0.05 eV below its top. band's_warnings are the program's own codes. estimated_change_at_a_relaxed_volume_eV comes from the pressures and the bulk modulus, and isn't included in any value.", "lab_check": "This sort of host hasn't been checked. In metallic glasses, changes between guests in the main method's mean activation over the host's own atom missed those in measured activation energies of diffusion by 105% of their size.", "known_errors": "Sites differ, and one guest's barriers in one host scatter by a median 60% of their mean. A missed path leaves a barrier too high. Twice as many bowed paths from another seed moved 48 barriers by a mean of 0.000 eV (0.0% of their mean size). Going from the one k-point to the mesh moved 1309 barriers of voids and vacancies by a mean of 0.05 eV (5% of their mean size), and a 3×3×3 mesh then moved 16 voids' barriers by a mean of 0.02 eV (1% of their mean size). VASP's r²SCAN, on the same structures, differed from 23 barriers by a mean of 0.005 eV (0.5% of their mean size). The test of a top's order left 13 voids' barriers unchanged, 12 of them in metallic glasses. Three more, in trial cells of nitrides, gave no comparison, as the repeat found a lower start. No larger cell was tried.", "the_host": {"cells": "3 periodic cells with no surface, chosen from four or five for a low energy and no strong Bragg peak, though so small a cell can be partly ordered or demixed. Learned potentials quenched them from the melt (NEP89, under 1 GPa, at about 400 K/ps; PET-MAD-S 1.6 at about 700 K/ps), with springs to keep hot anions from pairing. The learned PET-MAD-S 1.6 annealed each briefly and kept whichever of 400 or more local disturbances, swaps of unlike atoms among them, lowered it, and r²SCAN relaxed it to about zero stress. Such a glass can still settle further, and a deposited film can be more porous, less pure or crystalline.", "atoms_in_a_cell": {"N": 40, "O": 24, "Ti": 56}, "in_r²SCAN_without_spin": {"density_g_cm3": 4.66, "one_cell's_rough_bulk_modulus_GPa": 180, "states_at_the_Fermi_level_per_eV_and_atom": 0.39, "mean_Bader_charges_e": {"N": -1.72, "O": -1.32, "Ti": 1.79}}}, "over_the_hops": {"on_Ti_sites": {"substitution_energy_eV": {"count": 4, "mean": {"r²SCAN": 3.44, "PBEsol": 3.57, "RPBE": 3.13}, "r²SCAN's_range": [2.92, 3.88], "r²SCAN's_standard_error": 0.2, "methods'_agreement_beyond_0.05_eV": {"on_each_member's_sign": {"agree": 4, "disagree": 0}, "on_each_pair's_order": {"agree": 6, "disagree": 0}}}, "binding_to_the_vacancy_eV": {"count": 2, "mean": {"r²SCAN": -0.47, "PBEsol": -0.44, "RPBE": -0.47}, "r²SCAN's_range": [-0.61, -0.33], "r²SCAN's_standard_error": 0.14, "methods'_agreement_beyond_0.05_eV": {"on_each_member's_sign": {"agree": 2, "disagree": 0}, "on_each_pair's_order": {"agree": 1, "disagree": 0}}}, "barrier_eV": {"count": 3, "mean": {"r²SCAN": 0.37, "PBEsol": 0.45, "RPBE": 0.46}, "r²SCAN's_range": [0.26, 0.56], "r²SCAN's_standard_error": 0.1, "methods'_agreement_beyond_0.05_eV": {"on_each_member's_sign": {"agree": 3, "disagree": 0}, "on_each_pair's_order": {"agree": 2, "disagree": 0, "too_close_to_tell": 1}}}, "activation_over_the_host's_own_atom_eV": {"count": 2, "mean": {"r²SCAN": -0.18, "PBEsol": -0.35, "RPBE": -0.15}, "r²SCAN's_range": [-0.55, 0.19], "r²SCAN's_standard_error": 0.37, "methods'_agreement_beyond_0.05_eV": {"on_each_member's_sign": {"agree": 1, "disagree": 1}, "on_each_pair's_order": {"agree": 1, "disagree": 0}}}}}, "hops": [{"hop": 1, "cell": 1, "between_sites_of": "Ti", "barrier_eV": {"r²SCAN": 0.26, "PBEsol": 0.36, "RPBE": 0.35}, "end_over_start_eV": {"r²SCAN": -0.3, "PBEsol": -0.05, "RPBE": -0.04}, "substitution_energy_eV": {"r²SCAN": 3.88, "PBEsol": 3.97, "RPBE": 3.42}, "binding_to_the_vacancy_eV": {"r²SCAN": -0.33, "PBEsol": -0.36, "RPBE": -0.38}, "activation_over_the_host's_own_atom_eV": {"r²SCAN": -0.55, "PBEsol": -0.65, "RPBE": -0.43}, "barrier_of_the_host's_own_atom_eV": {"r²SCAN": 1.15, "PBEsol": 1.36, "RPBE": 1.15}, "vacancy's_formation_energy_with_no_guest_eV": {"r²SCAN": 2.46, "PBEsol": 2.42, "RPBE": 1.74}, "log10_of_the_hop's_rate_per_s": {"100 °C": {"r²SCAN": 9.4, "PBEsol": 8.0, "RPBE": 8.2, "spread": 1.4}, "400 °C": {"r²SCAN": 11.2, "PBEsol": 10.4, "RPBE": 10.6, "spread": 0.8}}, "in_r²SCAN": {"with_no_vacancy": {"distance_from_the_site_Å": 0.5, "neighbours": {"N": {"count": 2, "shortest_Å": 2.01, "mean_Å": 2.1}, "Ti": {"count": 9, "shortest_Å": 2.54, "mean_Å": 3.02}}, "charge_e": -0.07, "volume_Å³": 17.6, "moment_μB": 0.0, "cell's_moment_μB": 0.4}, "at_the_start": {"neighbours": {"N": {"count": 3, "shortest_Å": 2.04, "mean_Å": 2.21}, "Ti": {"count": 9, "shortest_Å": 2.47, "mean_Å": 3.05}}, "charge_e": 0.03, "volume_Å³": 17.3, "moment_μB": 0.0, "cell's_moment_μB": 0.7, "atoms_near": "N -1.39 0.13 1.48; N -0.06 -2.27 -0.21; N 1.29 -0.69 -1.81; Ti -0.12 1.39 -2.04; O 0.82 2.34 -0.56; O 2.06 -1.38 1.04; Ti -1.88 -1.95 0.51; Ti -0.53 -1.67 -2.25; Ti -2.70 0.46 -0.79; Ti 1.97 -2.24 -0.87; Ti 0.80 -2.73 1.60; N -1.93 2.24 -1.44; Ti -1.05 -1.14 2.98; Ti 1.67 2.75 1.06; Ti -0.63 1.63 2.91; Ti -0.93 3.36 -0.09; N 1.48 1.40 2.86; O 3.07 1.55 0.76"}, "at_the_top": {"neighbours": {"N": {"count": 2, "shortest_Å": 2.23, "mean_Å": 2.29}, "O": {"count": 2, "shortest_Å": 2.25, "mean_Å": 2.33}, "Ti": {"count": 7, "shortest_Å": 2.43, "mean_Å": 3.05}}, "charge_e": 0.17, "volume_Å³": 18.5, "moment_μB": 0.0, "cell's_moment_μB": 0.8, "atoms_near": "N 0.77 -1.19 -1.72; O -0.03 2.24 -0.09; N -0.77 -2.21 0.21; O 1.34 -1.37 1.46; Ti -0.91 1.48 -1.70; Ti 1.32 -2.39 -0.35; Ti -1.17 -1.69 -1.85; N -2.19 0.09 1.71; O 2.34 1.59 1.07; Ti 0.93 2.74 1.56; Ti -2.59 -1.91 0.90; Ti -3.31 0.46 -0.33; Ti 0.05 -2.74 2.03; N -1.11 0.04 -3.24; N 0.75 1.42 3.19; Ti 0.94 -0.33 -3.43"}, "moving_most_across_the_top": "the guest", "at_the_end": {"neighbours": {"N": {"count": 1, "shortest_Å": 2.1, "mean_Å": 2.1}, "O": {"count": 2, "shortest_Å": 2.21, "mean_Å": 2.35}, "Ti": {"count": 6, "shortest_Å": 2.56, "mean_Å": 2.99}}, "charge_e": 0.11, "volume_Å³": 17.5, "moment_μB": 0.0, "cell's_moment_μB": 1.0}, "jump_Å": 3.35, "neighbours_left_behind": 10, "other_atoms_that_moved_over_1_Å": [], "band": [[0.0, 0.0], [0.2, 0.1], [0.8, 0.3], [1.5, -0.02], [2.1, -0.12], [2.7, -0.03], [3.1, -0.1], [3.4, -0.26]], "other_bands'_tops_eV": ["0.30"], "moved_with_spin": false, "rise_in_the_cell's_pressure_from_start_to_top_GPa": -0.01, "estimated_change_at_a_relaxed_volume_eV": {"barrier": 0.0}}}, {"hop": 2, "cell": 1, "between_sites_of": "Ti", "barrier_eV": {"r²SCAN": 0.29, "PBEsol": 0.22, "RPBE": 0.31}, "end_over_start_eV": {"r²SCAN": -0.21, "PBEsol": -0.15, "RPBE": -0.12}, "substitution_energy_eV": {"r²SCAN": 2.92, "PBEsol": 3.09, "RPBE": 2.74}, "binding_to_the_vacancy_eV": {"r²SCAN": -0.61, "PBEsol": -0.53, "RPBE": -0.56}, "activation_over_the_host's_own_atom_eV": {"r²SCAN": 0.19, "PBEsol": -0.05, "RPBE": 0.12}, "barrier_of_the_host's_own_atom_eV": {"r²SCAN": 0.71, "PBEsol": 0.8, "RPBE": 0.75}, "vacancy's_formation_energy_with_no_guest_eV": {"r²SCAN": 2.74, "PBEsol": 3.13, "RPBE": 2.19}, "log10_of_the_hop's_rate_per_s": {"100 °C": {"r²SCAN": 8.9, "PBEsol": 10.0, "RPBE": 8.7, "spread": 1.3}, "400 °C": {"r²SCAN": 11.0, "PBEsol": 11.5, "RPBE": 10.8, "spread": 0.7}}, "in_r²SCAN": {"with_no_vacancy": {"distance_from_the_site_Å": 0.7, "neighbours": {"N": {"count": 3, "shortest_Å": 2.17, "mean_Å": 2.28}, "Ti": {"count": 8, "shortest_Å": 2.59, "mean_Å": 2.87}}, "charge_e": 0.0, "volume_Å³": 15.7, "moment_μB": 0.0, "cell's_moment_μB": 0.2}, "at_the_start": {"neighbours": {"N": {"count": 3, "shortest_Å": 2.12, "mean_Å": 2.17}, "Ti": {"count": 7, "shortest_Å": 2.61, "mean_Å": 2.87}}, "charge_e": 0.14, "volume_Å³": 16.4, "moment_μB": 0.0, "atoms_near": "N -0.13 -2.00 -0.68; N -0.19 2.15 0.30; N 1.95 0.03 -1.08; Ti -1.52 1.70 -1.27; Ti 1.42 1.92 -1.14; N 1.88 0.14 1.98; Ti -2.09 -1.67 -0.65; N -1.79 -0.02 2.18; Ti 0.11 -0.08 2.85; N -2.24 -0.15 -1.81; Ti 1.94 -2.03 -0.79; Ti -1.59 1.91 1.85; N 0.17 -2.12 2.39; Ti 3.21 0.11 0.38; O -0.18 2.13 -2.50; Ti 1.43 2.56 1.82; O -3.12 1.60 0.15; Ti -0.13 -3.45 0.77; Ti 2.09 -2.11 2.00"}, "at_the_top": {"neighbours": {"N": {"count": 3, "shortest_Å": 2.13, "mean_Å": 2.15}, "Ti": {"count": 8, "shortest_Å": 2.59, "mean_Å": 2.97}}, "charge_e": 0.16, "volume_Å³": 16.9, "moment_μB": 0.0, "atoms_near": "N 1.91 -0.08 -0.94; N -0.34 2.08 0.45; N -0.20 -2.07 -0.58; Ti -1.65 1.64 -1.13; N 1.80 0.05 2.11; Ti 1.27 2.32 -0.88; Ti -2.15 -1.75 -0.55; N -2.31 -0.21 -1.69; Ti 1.86 -2.09 -0.70; N -1.86 -0.13 2.27; Ti 0.03 -0.18 2.94; Ti 3.10 0.04 0.46; Ti -1.69 1.82 1.98; O -0.35 2.28 -2.35; N 0.10 -2.23 2.48; Ti 1.36 2.40 1.99; O -3.23 1.51 0.27"}, "moving_most_across_the_top": "Ti, 2.8 Å from the guest", "at_the_end": {"neighbours": {"N": {"count": 2, "shortest_Å": 2.01, "mean_Å": 2.04}, "Ti": {"count": 7, "shortest_Å": 2.62, "mean_Å": 3.05}}, "charge_e": 0.15, "volume_Å³": 18.8, "moment_μB": 0.0, "cell's_moment_μB": 0.9}, "jump_Å": 2.6, "neighbours_left_behind": 6, "other_atoms_that_moved_over_1_Å": [], "band": [[0.0, 0.0], [0.2, 0.29], [0.5, 0.09], [0.7, 0.02], [1.2, 0.12], [1.4, 0.21], [1.6, -0.07], [2.1, -0.16], [2.6, -0.23]], "moved_with_spin": false, "rise_in_the_cell's_pressure_from_start_to_top_GPa": -0.03, "estimated_change_at_a_relaxed_volume_eV": {"barrier": 0.0}}}, {"hop": 3, "cell": 2, "between_sites_of": "Ti", "no_barrier": "From both sites the guest relaxed to within 1 Å of one place, so it makes no hop between them.", "no_binding": "The guest's places with and without the vacancy are 1.1 Å apart, so the difference between two sites might count as binding.", "doubts": ["At the start, the guest lies over 1 Å from its place in the hop of the host's own atom."], "substitution_energy_eV": {"r²SCAN": 3.46, "PBEsol": 3.5, "RPBE": 3.09}, "barrier_of_the_host's_own_atom_eV": {"r²SCAN": 0.88, "PBEsol": 0.92, "RPBE": 0.84}, "vacancy's_formation_energy_with_no_guest_eV": {"r²SCAN": 2.26, "PBEsol": 2.71, "RPBE": 1.71}, "in_r²SCAN": {"with_no_vacancy": {"distance_from_the_site_Å": 0.8, "neighbours": {"N": {"count": 3, "shortest_Å": 2.08, "mean_Å": 2.16}, "Ti": {"count": 9, "shortest_Å": 2.57, "mean_Å": 2.93}}, "charge_e": -0.09, "volume_Å³": 16.7, "moment_μB": 0.0}, "at_the_start": {"neighbours": {"N": {"count": 3, "shortest_Å": 2.04, "mean_Å": 2.11}, "Ti": {"count": 7, "shortest_Å": 2.75, "mean_Å": 2.92}}, "charge_e": 0.0, "volume_Å³": 18.8, "moment_μB": 0.0, "atoms_near": "N 0.55 0.84 -1.78; N -0.94 -1.28 1.35; N 1.43 -1.57 -0.55; N 1.15 1.23 2.15; Ti 0.75 -2.44 1.02; Ti -0.33 2.56 -1.06; Ti -2.44 -0.07 1.36; Ti 1.69 -0.68 -2.13; Ti 0.27 -0.39 2.86; Ti -0.60 2.31 1.86; N -3.24 -0.06 -0.32; O -1.40 -2.60 -1.47; Ti -0.83 0.75 -3.20; O 1.60 2.93 -0.84; O -1.72 3.04 0.38; Ti 2.04 2.66 1.08; N 3.40 0.25 -1.16"}}}, {"hop": 4, "cell": 3, "between_sites_of": "Ti", "no_binding": "The guest's places with and without the vacancy are 1.4 Å apart, so the difference between two sites might count as binding.", "doubts": ["Some of these results are doubtful; see the notes after them."], "barrier_eV": {"r²SCAN": 0.56, "PBEsol": 0.78, "RPBE": 0.72}, "end_over_start_eV": {"r²SCAN": 0.48, "PBEsol": 0.61, "RPBE": 0.57}, "substitution_energy_eV": {"r²SCAN": 3.51, "PBEsol": 3.71, "RPBE": 3.25}, "barrier_of_the_host's_own_atom_eV": {"r²SCAN": 0.94, "PBEsol": 1.1, "RPBE": 1.04}, "vacancy's_formation_energy_with_no_guest_eV": {"r²SCAN": 1.98, "PBEsol": 2.32, "RPBE": 1.37}, "log10_of_the_hop's_rate_per_s": {"100 °C": {"r²SCAN": 5.3, "PBEsol": 2.3, "RPBE": 3.2, "spread": 3.0}, "400 °C": {"r²SCAN": 8.9, "PBEsol": 7.3, "RPBE": 7.8, "spread": 1.6}}, "in_r²SCAN": {"with_no_vacancy": {"distance_from_the_site_Å": 0.7, "neighbours": {"N": {"count": 3, "shortest_Å": 2.06, "mean_Å": 2.17}, "Ti": {"count": 10, "shortest_Å": 2.49, "mean_Å": 2.87}}, "charge_e": -0.31, "volume_Å³": 16.1, "moment_μB": 0.0, "cell's_moment_μB": 1.1}, "at_the_start": {"neighbours": {"N": {"count": 3, "shortest_Å": 2.0, "mean_Å": 2.1}, "Ti": {"count": 7, "shortest_Å": 2.63, "mean_Å": 2.91}}, "charge_e": 0.19, "volume_Å³": 17.5, "moment_μB": 0.0, "cell's_moment_μB": 0.2, "atoms_near": "N -1.89 0.15 -0.62; N 2.10 0.26 -0.05; N 0.40 -1.66 1.38; Ti -1.35 1.89 -1.24; Ti 2.17 -1.57 0.49; Ti -2.10 -1.82 -0.22; N 0.33 2.78 -0.41; Ti -0.43 2.53 1.55; Ti -2.65 0.70 1.25; Ti 2.06 2.19 0.15; N -1.13 0.97 2.68; O -0.95 -2.34 -1.74; N 1.43 1.83 2.05; Ti -1.06 -1.14 2.77; O -0.65 1.26 -2.94; O -2.14 2.48 0.53; N -2.64 -1.34 1.68; O 1.66 -1.37 -2.74; Ti 3.03 0.11 -1.89"}, "at_the_top": {"neighbours": {"N": {"count": 2, "shortest_Å": 2.1, "mean_Å": 2.26}, "O": {"count": 1, "shortest_Å": 2.28, "mean_Å": 2.28}, "Ti": {"count": 5, "shortest_Å": 2.61, "mean_Å": 2.82}}, "charge_e": 0.19, "volume_Å³": 17.6, "moment_μB": 0.0, "cell's_moment_μB": 1.0, "atoms_near": "N 1.66 0.12 1.29; O -1.18 1.04 -1.65; N -2.32 -0.04 0.67; O 1.09 -1.61 -1.57; Ti 2.56 -0.04 -0.55; Ti -1.97 1.72 0.11; N -0.28 2.57 0.92; Ti 1.45 -1.70 1.78; Ti 1.49 2.05 1.40; N -0.44 -1.86 2.25; O -1.53 -2.56 -0.56; Ti -2.12 -1.95 1.24; N 1.94 0.80 -2.60; Ti -0.19 -2.88 -1.92; Ti 0.04 1.74 -3.06; N 2.95 1.96 -0.06"}, "moving_most_across_the_top": "N, 3.0 Å from the guest", "at_the_end": {"neighbours": {"N": {"count": 2, "shortest_Å": 2.08, "mean_Å": 2.24}, "O": {"count": 1, "shortest_Å": 2.29, "mean_Å": 2.29}, "Ti": {"count": 5, "shortest_Å": 2.62, "mean_Å": 2.86}}, "charge_e": 0.18, "volume_Å³": 17.8, "moment_μB": 0.0, "cell's_moment_μB": 0.1}, "jump_Å": 1.37, "neighbours_left_behind": 4, "other_atoms_that_moved_over_1_Å": [], "band": [[0.0, 0.0], [0.2, 0.21], [0.3, 0.34], [0.4, 0.35], [1.1, 0.48], [1.4, 0.45], [1.4, 0.54], [1.4, 0.46], [1.4, 0.49]], "band's_warnings": ["neb_end_point"], "moved_with_spin": false, "rise_in_the_cell's_pressure_from_start_to_top_GPa": -0.41, "estimated_change_at_a_relaxed_volume_eV": {"barrier": 0.03}}, "notes_on_the_results": {"doubts": ["The motion across the top is chiefly that of other atoms, so the barrier of the hopping atom's own step may differ."]}}], "run_times": ["r²SCAN relaxations and elastic bands in our DFT code, for a hop into a vacancy, 4 runs (119 atoms): 23 to 35 s each on one H200.", "searches for lower electronic states, and single points in r²SCAN, PBEsol and RPBE, in our DFT code, 7 runs (119 to 120 atoms): 40 to 218 s each on one H200.", "a search for paths on the learned potential PET-MAD-S 1.6, 4 runs (119 atoms): 148 to 1,021 s each on 4 vCPUs (AMD EPYC).", "r²SCAN relaxations and elastic bands in our DFT code, for a hop into a vacancy, 4 runs (119 atoms): 20 to 43 s each on one H100.", "searches for lower electronic states, and single points in r²SCAN, PBEsol and RPBE, in our DFT code, 8 runs (119 to 120 atoms): 37 to 254 s each on one H100.", "r²SCAN relaxations in our DFT code, of a guest on the host's site, 4 runs (120 atoms): 149 to 409 s each on 8 vCPUs (AMD EPYC, Intel Xeon).", "r²SCAN relaxation of an element's crystal in our DFT code, 2 runs (1 to 2 atoms): 15 to 187 s each on 8 vCPUs (AMD EPYC, Intel Xeon).", "PBEsol relaxation of an element's crystal in our DFT code, 2 runs (1 to 2 atoms): 12 to 28 s each on 8 vCPUs (AMD EPYC, Intel Xeon).", "RPBE relaxation of an element's crystal in our DFT code, 2 runs (1 to 2 atoms): 12 to 20 s each on 8 vCPUs (AMD EPYC, Intel Xeon)."]}